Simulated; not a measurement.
{"formula": "SrPbGeS4", "space_group": "P2_1/m", "property": "band gap", "method": {"name": "HSE06, without phonons or spin–orbit coupling, but for the values that name the coupling", "program": "dft", "known_error": "In our tests on 56 compounds of Tl, Pb or Bi, HSE06 without spin–orbit coupling missed the measured gap by 0.5 eV on average, and was usually too wide."}, "notes": ["HSE06's band edges were sought on its k-mesh, at points where the ground state's bands lie at or near their edges, and where its own levels pointed to a narrower gap. So a place that symmetry doesn't fix is usually taken from those bands, and is only rough.", "The change that spin–orbit coupling makes to the gap is from HSE06 made self-consistent with it.", "In our tests on 16 gaps under 4 eV, HSE06 with the coupling was 0.2 eV narrower than measured on average, and it can be 1 eV narrower in an ionic crystal.", "Coordinates of k are in the reciprocal axes of the conventional cell."], "values": {"band_gap_eV": 2.63, "gap_type": "indirect", "valence_top_at": "Γ", "conduction_bottom_at": "near k = (0.18, 0, −0.03)", "least_direct_gap_eV": 2.66, "least_direct_gap_at": "near k = (0.08, 0, −0.01)", "band_gap_with_spin_orbit_eV": 2.35, "least_direct_gap_with_spin_orbit_eV": 2.4}, "structure": {"cell": {"a": 6.741, "b": 6.606, "c": 8.149, "beta": 108.02}, "sites": [["Sr", "2e", 0.2309, 0.25, 0.0571], ["Pb", "2e", 0.2468, 0.25, 0.564], ["Ge", "2e", 0.7703, 0.25, 0.2032], ["S", "2e", 0.5834, 0.25, 0.38], ["S", "2e", 0.605, 0.25, 0.9242], ["S", "4f", 0.0039, 0.0049, 0.7354]], "relaxed_in": "r²SCAN+rVV10", "starting_structure": "a calculated one from the Alexandria database"}, "ground_state": {"method": "r²SCAN+rVV10", "program": "dft", "energy_above_hull_meV_per_atom": 20, "band_gap_eV": 2.07, "band_gap_with_spin_orbit_eV": 1.82, "magnetic_order": "none"}, "notes_on_the_results": {"notes": ["At their nearest, the two edges' k-points lie 0.17 Å⁻¹ apart."]}, "run_times": {"this_property": ["HSE06 single point with band energies, 2 runs (14 atoms): 16 s (24 k-points, bands at 6 k-points) and 25 s (18 k-points, bands at 2 k-points) on 16 vCPUs (Intel Xeon).", "HSE06+SOC single point with band energies (14 atoms, 18 k-points, bands at 2 k-points): 77 s on 32 vCPUs (Intel Xeon).", "Together these used 52 vCPU-minutes."]}}